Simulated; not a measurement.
{"formula": "PuZn2P2", "space_group": "P-3m1", "property": "relaxed structure and formation energy", "method": {"name": "r²SCAN", "program": "dft", "known_error": "On compounds of Pa to Cm in our tests, with or without rVV10, it missed over 50 measured formation enthalpies by 0.07 to 0.08 eV per atom and 147 volumes by 2.2% on average."}, "notes": ["A learned potential took the relaxation's first steps, and DFT finished it. No distortion of lower symmetry was looked for, except any that an order of spins or orbitals brings, so the crystal may be unstable against one.", "The values with spin–orbit coupling rest on a further run, with no atom moved and the spins started along c. All the others leave it out. With Pa to Cm we haven't tested the coupling's effect on the formation energy against measurement, and it can differ much between functionals and between programs.", "The hull is built from a list of measured and predicted phases of these elements, in the same method. Most of those were relaxed by a learned potential and then loosely by DFT, which in a few left the potential's cell as it was.", "In our tests the cohesive energies of Th to Cm missed by up to 1 eV per atom.", "The density takes Pu's mass number as 244.", "The states at the Fermi level are averaged over about 0.1 eV.", "Our list of phases has no other structure of this formula, so none was compared.", "A partly filled 5f shell has several states in r²SCAN, and a calculation can end in one that is up to 0.1 eV per atom above the lowest, with another gap and another ranking of the magnetic orders. In our tests, r²SCAN's volumes for metals with moments on plutonium ran from 6% too small to 10% too large.", "The moments on plutonium are the spins alone, without the orbital moment, which opposes the spin and is usually as large or larger. The real moments on plutonium, and their order, may be quite different, and in many such metals they vanish. With five 5f electrons plutonium's real moment is about 1 μB at most, and with six it is zero, so a larger spin here doesn't mean a larger real moment.", "Plutonium has no stable isotope, so this crystal is radioactive.", "r²SCAN can give a metal moments that are too large, or that the real one lacks, and can choose the wrong order."], "caution": "Some of these results are doubtful; see the notes after them.", "values": {"formation_energy_eV_per_atom": -0.783, "energy_above_hull_meV_per_atom": 0, "cohesive_energy_eV_per_atom": 3.37, "band_gap_eV": 0.0, "states_at_fermi_level_per_eV_per_atom": 0.19, "unenhanced_sommerfeld_coefficient_mJ_per_K2_per_mol_of_atoms": 0.45, "density_g_per_cm3": 7.71, "volume_Å3_per_atom": 18.81, "magnetic_order": "ferromagnetic", "kind_of_order_is_decided_in_this_method": true, "net_moment_μB_per_formula_unit": 5.97, "formation_energy_with_spin_orbit_eV_per_atom": -0.762, "band_gap_with_spin_orbit_eV": 0.0, "states_at_fermi_level_with_spin_orbit_per_eV_per_atom": 0.15, "dimensions_of_bonding": 3, "is_polar": false, "nearest_neighbours_Å": {"Zn–P": 2.42, "Pu–P": 2.92}, "neighbours": {"Pu": "6 P at 2.92 Å and 6 Zn at 3.36 Å [PuP₆ octahedron]", "Zn": "4 P (3 at 2.42 and 1 at 2.50 Å), 3 Zn at 2.96 Å and 3 Pu at 3.36 Å [ZnP₄ tetrahedron, angles 106 to 113°]", "P": "4 Zn (3 at 2.42 and 1 at 2.50 Å) and 3 Pu at 2.92 Å"}, "lowest_mixture_of_other_formulas": [{"formula": "PuZn3P3", "space_group": "P6_3/mmc", "share_of_atoms": 0.728, "formation_energy_eV_per_atom": -0.675, "structure_is_by_analogy": true}, {"formula": "PuP", "space_group": "Fm-3m", "share_of_atoms": 0.176, "formation_energy_eV_per_atom": -1.485, "structure_is_from": "the Materials Project"}, {"formula": "PuZn11", "space_group": "I4_1/amd", "share_of_atoms": 0.096, "formation_energy_eV_per_atom": -0.202, "structure_is_by_analogy": true}], "energy_above_that_mixture_meV_per_atom": -11}, "structure": {"cell": {"a": 4.026, "c": 6.698}, "sites": [["Pu", "1a", 0, 0, 0], ["Zn", "2d", "1/3", "2/3", 0.3632], ["P", "2d", "1/3", "2/3", 0.7361]], "relaxed_in": "r²SCAN", "before_relaxation": {"source": "a calculated one, made by putting other elements into a structure from the Materials Project or the Crystallography Open Database and relaxing it with the learned potential PET-OMat", "space_group": "P-3m1", "cell": {"a": 4.049, "c": 6.578}, "sites": [["Pu", "1a", 0, 0, 0], ["Zn", "2d", "1/3", "2/3", 0.3606], ["P", "2d", "1/3", "2/3", 0.7449]]}}, "notes_on_the_results": {"notes": ["Through its 6 P, Pu shares edges with 6 Pu and 6 Zn, and corners with 12 Zn. Through its 4 P, Zn shares edges with 3 Pu and 3 Zn, and corners with 6 Pu and 6 Zn (Zn–P–Zn 113°).", "The formation energy is relative to distorted δ-Pu (not its usual form, antiferromagnetic in r²SCAN, unlike the real metal), hcp Zn and black P (measured enthalpies usually start from red P or else from white P, which lies higher).", "It has no gap, as the valence and conduction bands overlap, by at least 0.34 eV. DFT can miss strong correlation in the 5f bands of plutonium, so the real states at the Fermi level may be quite different.", "With spin–orbit coupling it has no gap, as the valence and conduction bands, of both spins together, overlap by at least 0.24 eV. Without it there is none, as they overlap by at least 0.29 eV. The two overlaps come from different k-points, so a change in them needn't all be the coupling's."]}, "run_times": {"relaxation_and_ground_state": ["r²SCAN single point, 7 runs (spin-polarised): from 12 s (5 atoms, 144 k-points) to 78 s (5 atoms, 1,125 k-points) on 4 vCPUs (Intel Xeon), summing to 4.7 min.", "r²SCAN single point, 7 runs (spin-polarised): from 21 s (10 atoms, 288 k-points, light settings) to 4.2 min (20 atoms, 144 k-points, light settings) on 16 vCPUs (Intel Xeon), summing to 10 min.", "r²SCAN relaxation, 2 runs (spin-polarised): 39 s (5 atoms, 450 k-points, 8 steps) and 67 s (10 atoms, 576 k-points, 4 steps) on 16 vCPUs (Intel Xeon).", "r²SCAN single point with band energies, 2 runs (5 atoms, 1,176 k-points, spin-polarised): 31 s (bands at 917 k-points) and 61 s (bands at 274 k-points) on 16 vCPUs (Intel Xeon).", "r²SCAN single point with band energies, 3 runs (5 atoms, 1,176 k-points, spin-polarised): from 53 s (bands at 4 k-points) to 73 s (bands at 9 k-points) on 4 vCPUs (Intel Xeon), summing to 3.3 min.", "r²SCAN single point with density of states (5 atoms, 243 k-points, 1,944-point k-mesh for the density of states, spin-polarised): 42 s on 4 vCPUs (Intel Xeon).", "r²SCAN+SOC single point with density of states (5 atoms, 243 k-points, 1,944-point k-mesh for the density of states): 97 s on 16 vCPUs (Intel Xeon).", "r²SCAN+SOC single point with band energies (5 atoms, 243 k-points, bands at 17 k-points): 81 s on 4 vCPUs (Intel Xeon).", "Together these used 4.7 vCPU-hours."]}}